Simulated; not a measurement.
{"formula": "Y3RhSn2", "space_group": "Pnma", "property": "band gap", "method": {"name": "HSE06, without phonons or spin–orbit coupling", "program": "dft", "known_error": "In our tests HSE06 closed several narrow gaps, of up to 0.3 eV, and an optical one of 0.75 eV. A zero can also be false where the real crystal has a lower symmetry."}, "caution": "The crystal's structure or ground state is in some doubt; see the notes after the results.", "values": {"band_gap_eV": 0.0}, "structure": {"cell": {"a": 12.286, "b": 4.366, "c": 11.688}, "sites": [["Y", "4c", 0.0532, 0.25, 0.131], ["Y", "4c", 0.2387, 0.25, 0.7924], ["Y", "4c", 0.3794, 0.25, 0.0471], ["Rh", "4c", 0.1276, 0.25, 0.3696], ["Sn", "4c", 0.0005, 0.25, 0.6905], ["Sn", "4c", 0.3123, 0.25, 0.4994]], "relaxed_in": "r²SCAN", "starting_structure": "a calculated one from the Alexandria database"}, "ground_state": {"method": "r²SCAN", "program": "dft", "energy_above_hull_meV_per_atom": 0, "band_gap_eV": 0.0, "band_gap_with_spin_orbit_eV": 0.0, "magnetic_order": "ferromagnetic", "kind_of_order_is_decided_in_this_method": false}, "notes_on_the_results": {"notes": ["Neither spin has a gap at the Fermi level in HSE06.", "The remaining notes are on the crystal's structure and ground state.", "The magnetic order is undecided, since the lowest states are too close to rank with confidence. DFT often gives a metal weak moments that the real one lacks, so this one's may not be real."]}, "run_times": {"this_property": ["HSE06 single point with band energies (24 atoms, 24 k-points, bands at 9 k-points, spin-polarised): 3.3 min on 32 vCPUs (Intel Xeon)."]}}